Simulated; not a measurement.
{"formula": "SrGeP", "space_group": "P4/nmm", "property": "Bader charges", "method": {"name": "r²SCAN+rVV10, with Bader's analysis of the density", "program": "our DFT code", "known_error": "In our tests on over 100 crystals, our DFT code's and VASP's mean charges of an element differed by 0.01 e in the median, and by about 0.3 e at most, in perchlorates, where our DFT code's match a calculation with all the electrons."}, "notes": ["A Bader charge is not an oxidation state: in a salt it's usually smaller, and in an alloy it also counts how the atoms share the space.", "Our own script averages the atoms' charges, and gives any maximum of the density on a bond between two like atoms of a non-metal or metalloid to those atoms.", "Electrons between the atoms, as in an electride, count as an atom's unless the density has a maximum there."], "structure": {"origin_choice": 2, "cell": {"a": 4.293, "c": 8.438}, "sites": [["Sr", "2c", 0.25, 0.25, 0.1846], ["Ge", "2c", 0.25, 0.25, 0.5548], ["P", "2c", 0.25, 0.25, 0.8198]], "relaxed_in": "r²SCAN+rVV10", "starting_structure": "a calculated one from the Alexandria database"}, "values": {"mean_charges_e": {"Sr": 1.44, "Ge": -0.03, "P": -1.41}, "mean_basin_volumes_Å3": {"Sr": 18.8, "Ge": 25.8, "P": 33.1}}, "ground_state": {"method": "r²SCAN+rVV10", "program": "our DFT code", "energy_above_hull_meV_per_atom": 99, "magnetic_order": "none"}, "run_times": {"this_property": ["Our DFT code, r²SCAN+rVV10 single point with Bader charges (6 atoms, 512 k-points): 13 s on 4 vCPUs (Intel Xeon)."]}}